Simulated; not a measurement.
{"material": "amorphous Sn₀.₇Nb₀.₃O₂.₁₅ on InP", "family": "amorphous insulators on silicon, germanium and other cubic channels", "design": {"channel": "InP", "host": "Sn", "guest": "Nb", "share": 0.3, "nitrogen": 0}, "what": "one periodic stack of amorphous Sn₀.₇Nb₀.₃O₂.₁₅ and InP(001), with two interfaces", "formula": "In48Nb14Sn33O113P40", "method": "A stack is periodic, with two abrupt interfaces on InP(001), and has no native oxide, interlayer, hydrogen or fixed charge. Both of the channel's faces end in In. The insulator has just enough extra anions to take the electrons of the faces' cut bonds. The insulator was melted and quenched between the faces by the learned potential PET-MAD, with every mass set to 25 u, under restraints that keep the channel whole, its back bonds free of anions, the anions apart and the film unpolarised. Then r²SCAN relaxed it for up to about eight steps at one k-point, with the channel's inner planes held, and lined up the two sides by the potentials at their atoms. The insulator's edges are medians over 6 cells of the glass alone, which PET-MAD quenched and r²SCAN relaxed. They are from PBE0 with 1/ε∞ of exact exchange, in one snapshot of PET-MAD's zero-point and 300 K vibrations. The channel's edges are HSE06's at r²SCAN's lattice, with the valence edge raised as spin–orbit coupling raises r²SCAN's. The code is our DFT code, but for the channel's lattice and spin–orbit shift and the glass's ε∞, which are VASP's.", "check_against_measurements": {"summary": "This method failed its check, against internal photoemission from one group on 12 channels and photoemission from seven groups on silicon. Between channels, a change in the insulator's conduction edge over the channel's valence edge was 0.68 eV off (root mean square), where 0.5 was allowed and predicting no change gives 0.70. A change of insulator was 0.69 eV off for electrons, against 0.64, and 0.87 for holes, against 0.92. Without silica, both were about twice as far off as predicting no change. Against internal photoemission, the conduction edges of insulators other than silica lay 0.5 eV too low on silicon, on average, and 0.5 eV too high on germanium. Barriers for holes were 0.7 eV too high on average, and Al₂O₃'s and HfO₂'s on silicon 0.9 to 2.3 eV too high. Nine of the alloy channels weren't compared, SiGe among them. The channel's gap, which the barrier for electrons subtracts, is unchecked, as are the density, the permittivity and the bonds.", "properties": {}}, "caveats": ["The potential feels no long-range field, and it sets where the ions near the interface end up, and so the interface's dipole. Melting eight pairs again in r²SCAN moved their mean barriers by up to 0.7 eV, and the standard errors leave that out.", "A stack has a gap if r²SCAN gives it over 0.3 eV at its one k-point. The others are averaged in, and the mean is unsound if they are the majority.", "By our own rule, a cell is partly crystallised if its cations' strongest Bragg peak is over half a perfect crystal's. Glassy ones have 0.15 to 0.4 of it, and some lie between.", "The hybrid's gaps of these glasses can miss those of real films by about 2 eV either way. Silica's is 9.9 eV against a measured 8.9 (Afanas'ev and Stesmans, 2000)."], "this_stack": {"electron_barrier_ev": 0.322, "hole_barrier_ev": 2.628, "r2scan_gap_at_one_k_point_ev": 0.107}, "mean_of_all_stacks": {"electron_barrier_ev": 0.341, "hole_barrier_ev": 2.61, "percent_with_a_gap": 80.0}, "partly_crystallised": false, "strongest_bragg_peak_of_the_cations": 0.241, "mean_atom_of_the_channel_faces": {"bonds_to_insulator_anions": 2.562, "bonds_to_insulator_cations": 0.25, "bonds_along_the_face": 0.0, "share_with_under_four_bonds": 0.0}, "largest_force_left_ev_angstrom": 0.237, "quench_ps": 13.8, "structure_from_learned_potential": {"lattice_angstrom": [[11.81, 0.0, 0.0], [0.0, 11.81, 0.0], [0.0, 0.0, 35.358]], "sites_fractional": [["In", 0.0135, 0.0039, 0.4081], ["In", 0.2495, 0.2529, 0.413], ["In", 0.9982, 0.5301, 0.4226], ["In", 0.2633, 0.7419, 0.4122], ["In", 0.4982, 0.9896, 0.4098], ["In", 0.7192, 0.2357, 0.4271], ["In", 0.5106, 0.5085, 0.4247], ["In", 0.7758, 0.7354, 0.4257], ["P", 0.1255, 0.3897, 0.377], ["P", 0.3742, 0.1253, 0.3714], ["P", 0.1295, 0.8651, 0.3711], ["P", 0.3872, 0.6132, 0.3748], ["P", 0.6237, 0.3745, 0.3804], ["P", 0.8652, 0.1329, 0.3788], ["P", 0.637, 0.8634, 0.3775], ["P", 0.8752, 0.626, 0.3728], ["In", 0.0, 0.2562, 0.3376], ["In", 0.2498, 0.9996, 0.3327], ["In", 0.9973, 0.7483, 0.3324], ["In", 0.251, 0.4985, 0.3339], ["In", 0.5025, 0.2535, 0.3349], ["In", 0.7505, 0.0005, 0.3362], ["In", 0.5052, 0.7519, 0.3349], ["In", 0.7473, 0.4965, 0.3357], ["P", 0.125, 0.125, 0.2923], ["P", 0.375, 0.375, 0.2923], ["P", 0.125, 0.625, 0.2923], ["P", 0.375, 0.875, 0.2923], ["P", 0.625, 0.125, 0.2923], ["P", 0.875, 0.375, 0.2923], ["P", 0.625, 0.625, 0.2923], ["P", 0.875, 0.875, 0.2923], ["In", 0.0, 0.0, 0.2505], ["In", 0.25, 0.25, 0.2505], ["In", 0.0, 0.5, 0.2505], ["In", 0.25, 0.75, 0.2505], ["In", 0.5, 0.0, 0.2505], ["In", 0.75, 0.25, 0.2505], ["In", 0.5, 0.5, 0.2505], ["In", 0.75, 0.75, 0.2505], ["P", 0.125, 0.375, 0.2088], ["P", 0.375, 0.125, 0.2088], ["P", 0.125, 0.875, 0.2088], ["P", 0.375, 0.625, 0.2088], ["P", 0.625, 0.375, 0.2088], ["P", 0.875, 0.125, 0.2088], ["P", 0.625, 0.875, 0.2088], ["P", 0.875, 0.625, 0.2088], ["In", 0.0, 0.25, 0.167], ["In", 0.25, 0.0, 0.167], ["In", 0.0, 0.75, 0.167], ["In", 0.25, 0.5, 0.167], ["In", 0.5, 0.25, 0.167], ["In", 0.75, 0.0, 0.167], ["In", 0.5, 0.75, 0.167], ["In", 0.75, 0.5, 0.167], ["P", 0.125, 0.125, 0.1253], ["P", 0.375, 0.375, 0.1253], ["P", 0.125, 0.625, 0.1253], ["P", 0.375, 0.875, 0.1253], ["P", 0.625, 0.125, 0.1253], ["P", 0.875, 0.375, 0.1253], ["P", 0.625, 0.625, 0.1253], ["P", 0.875, 0.875, 0.1253], ["In", 0.9922, 0.0052, 0.0816], ["In", 0.244, 0.2565, 0.0819], ["In", 0.0005, 0.5023, 0.0836], ["In", 0.2532, 0.751, 0.0837], ["In", 0.5048, 0.9939, 0.0819], ["In", 0.7496, 0.2468, 0.0808], ["In", 0.4967, 0.5012, 0.085], ["In", 0.7473, 0.7583, 0.0814], ["P", 0.1192, 0.3828, 0.0404], ["P", 0.3813, 0.13, 0.045], ["P", 0.1263, 0.8774, 0.0448], ["P", 0.38, 0.627, 0.043], ["P", 0.6165, 0.3773, 0.0445], ["P", 0.863, 0.1152, 0.0358], ["P", 0.617, 0.8646, 0.0344], ["P", 0.89, 0.6436, 0.043], ["In", 0.985, 0.2591, 0.9985], ["In", 0.2374, 0.0164, 0.0058], ["In", 0.0361, 0.7462, 0.9962], ["In", 0.2425, 0.5242, 0.9976], ["In", 0.491, 0.2486, 0.9955], ["In", 0.7017, 0.0142, 0.988], ["In", 0.5277, 0.6887, 0.9902], ["In", 0.7627, 0.5058, 0.0129], ["Nb", 0.605, 0.9319, 0.5158], ["O", 0.7853, 0.1924, 0.8358], ["Sn", 0.6586, 0.8178, 0.8208], ["O", 0.9732, 0.4352, 0.5225], ["O", 0.2879, 0.9377, 0.9572], ["Nb", 0.7581, 0.1075, 0.8753], ["O", 0.3442, 0.8993, 0.4266], ["O", 0.3541, 0.5306, 0.7926], ["O", 0.0295, 0.1334, 0.7125], ["Sn", 0.4607, 0.4195, 0.7685], ["O", 0.0444, 0.9714, 0.7871], ["Sn", 0.3098, 0.2164, 0.7169], ["Sn", 0.7094, 0.3215, 0.9497], ["O", 0.4361, 0.2689, 0.7467], ["Nb", 0.2434, 0.4882, 0.7069], ["O", 0.6514, 0.751, 0.8729], ["O", 0.0177, 0.6346, 0.6255], ["O", 0.1832, 0.7571, 0.6441], ["O", 0.1821, 0.3428, 0.7223], ["O", 0.9307, 0.0958, 0.6232], ["Sn", 0.1988, 0.6252, 0.6064], ["O", 0.8584, 0.2281, 0.6758], ["O", 0.017, 0.7343, 0.7804], ["O", 0.9431, 0.3733, 0.4383], ["O", 0.4314, 0.868, 0.5324], ["O", 0.156, 0.378, 0.8285], ["Nb", 0.926, 0.0663, 0.6805], ["O", 0.5621, 0.1484, 0.436], ["O", 0.3566, 0.283, 0.4585], ["Nb", 0.8296, 0.6269, 0.6148], ["Sn", 0.4456, 0.1569, 0.4786], ["Sn", 0.0733, 0.8421, 0.5438], ["O", 0.2012, 0.5256, 0.6564], ["O", 0.3569, 0.5841, 0.5914], ["O", 0.826, 0.711, 0.9188], ["O", 0.3692, 0.1718, 0.9574], ["Sn", 0.123, 0.1016, 0.4863], ["O", 0.2657, 0.997, 0.8235], ["O", 0.0498, 0.896, 0.5976], ["O", 0.7946, 0.8742, 0.7946], ["Nb", 0.0059, 0.3734, 0.8076], ["O", 0.4153, 0.3208, 0.8965], ["Nb", 0.4965, 0.2414, 0.8618], ["O", 0.6371, 0.6818, 0.7907], ["O", 0.9824, 0.2887, 0.7645], ["O", 0.4919, 0.4882, 0.484], ["O", 0.6713, 0.5824, 0.9694], ["O", 0.2942, 0.3913, 0.9606], ["Sn", 0.3989, 0.4682, 0.5416], ["O", 0.4889, 0.626, 0.5395], ["Nb", 0.427, 0.4747, 0.9244], ["Sn", 0.0183, 0.2104, 0.89], ["Sn", 0.6082, 0.6118, 0.4987], ["O", 0.119, 0.4776, 0.59], ["Sn", 0.0376, 0.4701, 0.6424], ["O", 0.1854, 0.8302, 0.5004], ["O", 0.9726, 0.8417, 0.8646], ["O", 0.7254, 0.007, 0.4954], ["O", 0.0366, 0.949, 0.6689], ["O", 0.9171, 0.0707, 0.8918], ["O", 0.226, 0.7444, 0.5656], ["O", 0.6226, 0.4386, 0.7715], ["O", 0.0618, 0.1765, 0.8307], ["O", 0.5345, 0.3879, 0.5631], ["O", 0.7418, 0.2304, 0.5895], ["O", 0.5482, 0.9823, 0.9506], ["Sn", 0.0687, 0.0769, 0.5899], ["Nb", 0.7784, 0.3875, 0.8639], ["Sn", 0.9029, 0.8667, 0.9145], ["O", 0.4022, 0.5827, 0.9622], ["Sn", 0.2139, 0.2482, 0.9475], ["Sn", 0.8868, 0.9639, 0.4846], ["O", 0.9952, 0.4744, 0.6999], ["O", 0.1445, 0.1589, 0.9901], ["O", 0.8636, 0.7742, 0.6409], ["O", 0.1422, 0.626, 0.4409], ["O", 0.7471, 0.5511, 0.8552], ["Nb", 0.997, 0.6249, 0.743], ["O", 0.3406, 0.7137, 0.4701], ["O", 0.2964, 0.0611, 0.4894], ["O", 0.6877, 0.6254, 0.6266], ["O", 0.4524, 0.912, 0.8856], ["Sn", 0.0037, 0.3024, 0.7082], ["O", 0.4915, 0.1335, 0.6088], ["O", 0.5354, 0.1387, 0.5262], ["Nb", 0.0346, 0.7996, 0.6518], ["O", 0.5083, 0.8881, 0.8117], ["O", 0.0018, 0.7242, 0.6999], ["O", 0.3384, 0.0862, 0.6827], ["O", 0.5452, 0.546, 0.9009], ["O", 0.4462, 0.8341, 0.6145], ["O", 0.9493, 0.3469, 0.8632], ["Sn", 0.885, 0.2687, 0.6177], ["Sn", 0.5885, 0.2348, 0.569], ["O", 0.1816, 0.1785, 0.8977], ["O", 0.4948, 0.1228, 0.8191], ["O", 0.8293, 0.9713, 0.7035], ["O", 0.8952, 0.6373, 0.4611], ["O", 0.1055, 0.2707, 0.5002], ["O", 0.1218, 0.6186, 0.9741], ["Sn", 0.7306, 0.5465, 0.7928], ["Sn", 0.8959, 0.5929, 0.5155], ["O", 0.593, 0.7452, 0.9391], ["Sn", 0.1343, 0.371, 0.5455], ["Nb", 0.1469, 0.0816, 0.8005], ["O", 0.2284, 0.0994, 0.6023], ["O", 0.6316, 0.9574, 0.5674], ["O", 0.7606, 0.9505, 0.9322], ["Sn", 0.9487, 0.8545, 0.8104], ["O", 0.0374, 0.2901, 0.9415], ["Sn", 0.1939, 0.655, 0.4937], ["O", 0.7411, 0.5285, 0.5144], ["O", 0.0184, 0.2463, 0.576], ["O", 0.0271, 0.5076, 0.7848], ["Sn", 0.3401, 0.889, 0.4836], ["Sn", 0.3005, 0.4518, 0.8374], ["O", 0.392, 0.4914, 0.7189], ["Nb", 0.4225, 0.997, 0.837], ["O", 0.1682, 0.5932, 0.7344], ["O", 0.3125, 0.5156, 0.8877], ["O", 0.3242, 0.3086, 0.6661], ["O", 0.2987, 0.3338, 0.5569], ["O", 0.8774, 0.4504, 0.6207], ["O", 0.3927, 0.1101, 0.8793], ["O", 0.6086, 0.1527, 0.8914], ["O", 0.049, 0.9579, 0.4638], ["O", 0.7957, 0.2554, 0.9062], ["O", 0.9436, 0.1291, 0.4898], ["O", 0.8444, 0.5962, 0.7527], ["Sn", 0.3969, 0.0263, 0.9293], ["O", 0.848, 0.8954, 0.4348], ["O", 0.1028, 0.0209, 0.538], ["Sn", 0.4032, 0.7429, 0.5701], ["O", 0.6291, 0.6372, 0.4426], ["O", 0.7589, 0.2781, 0.481], ["O", 0.0503, 0.669, 0.5263], ["O", 0.7566, 0.4604, 0.9154], ["O", 0.6288, 0.3448, 0.8566], ["O", 0.0453, 0.304, 0.6505], ["O", 0.4205, 0.3376, 0.8225], ["O", 0.8339, 0.4162, 0.8108], ["O", 0.1286, 0.1381, 0.4305], ["O", 0.6526, 0.182, 0.9778], ["Sn", 0.611, 0.884, 0.9082], ["Nb", 0.6953, 0.6224, 0.9128], ["Sn", 0.9239, 0.3012, 0.4874], ["O", 0.5458, 0.3725, 0.9544], ["O", 0.2203, 0.1444, 0.7607], ["Sn", 0.5465, 0.9655, 0.6147], ["O", 0.8325, 0.3637, 0.9858], ["O", 0.24, 0.5106, 0.5187], ["O", 0.9921, 0.8734, 0.9595], ["O", 0.8455, 0.6607, 0.5651], ["Sn", 0.7269, 0.8308, 0.6855], ["O", 0.6524, 0.9588, 0.655], ["Sn", 0.3368, 0.1737, 0.6343], ["O", 0.644, 0.7843, 0.5051], ["O", 0.9135, 0.8634, 0.5274], ["O", 0.4963, 0.9758, 0.4744], ["O", 0.6917, 0.9608, 0.8602]]}, "structure_after_r2scan": {"lattice_angstrom": [[11.81, 0.0, 0.0], [0.0, 11.81, 0.0], [0.0, 0.0, 35.358]], "sites_fractional": [["In", 0.0094, 0.0067, 0.411], ["In", 0.2438, 0.2507, 0.4153], ["In", 0.9968, 0.5327, 0.4259], ["In", 0.2611, 0.7368, 0.4168], ["In", 0.4945, 0.9822, 0.4132], ["In", 0.7112, 0.2351, 0.4264], ["In", 0.519, 0.5225, 0.4242], ["In", 0.7744, 0.7364, 0.4287], ["P", 0.1249, 0.3882, 0.3774], ["P", 0.3711, 0.1225, 0.3735], ["P", 0.1267, 0.8642, 0.3751], ["P", 0.3851, 0.617, 0.3758], ["P", 0.6212, 0.3785, 0.3803], ["P", 0.8622, 0.1331, 0.3799], ["P", 0.634, 0.8638, 0.3775], ["P", 0.8743, 0.6273, 0.3745], ["In", 0.998, 0.2548, 0.338], ["In", 0.2466, 0.9961, 0.3341], ["In", 0.9985, 0.7496, 0.3333], ["In", 0.2513, 0.4996, 0.3343], ["In", 0.4997, 0.252, 0.3358], ["In", 0.7495, 0.9997, 0.3364], ["In", 0.5032, 0.7517, 0.3349], ["In", 0.748, 0.4963, 0.3358], ["P", 0.125, 0.125, 0.2923], ["P", 0.375, 0.375, 0.2923], ["P", 0.125, 0.625, 0.2923], ["P", 0.375, 0.875, 0.2923], ["P", 0.625, 0.125, 0.2923], ["P", 0.875, 0.375, 0.2923], ["P", 0.625, 0.625, 0.2923], ["P", 0.875, 0.875, 0.2923], ["In", 0.0, 0.0, 0.2505], ["In", 0.25, 0.25, 0.2505], ["In", 0.0, 0.5, 0.2505], ["In", 0.25, 0.75, 0.2505], ["In", 0.5, 0.0, 0.2505], ["In", 0.75, 0.25, 0.2505], ["In", 0.5, 0.5, 0.2505], ["In", 0.75, 0.75, 0.2505], ["P", 0.125, 0.375, 0.2088], ["P", 0.375, 0.125, 0.2088], ["P", 0.125, 0.875, 0.2088], ["P", 0.375, 0.625, 0.2088], ["P", 0.625, 0.375, 0.2088], ["P", 0.875, 0.125, 0.2088], ["P", 0.625, 0.875, 0.2088], ["P", 0.875, 0.625, 0.2088], ["In", 0.0, 0.25, 0.167], ["In", 0.25, 0.0, 0.167], ["In", 0.0, 0.75, 0.167], ["In", 0.25, 0.5, 0.167], ["In", 0.5, 0.25, 0.167], ["In", 0.75, 0.0, 0.167], ["In", 0.5, 0.75, 0.167], ["In", 0.75, 0.5, 0.167], ["P", 0.125, 0.125, 0.1253], ["P", 0.375, 0.375, 0.1253], ["P", 0.125, 0.625, 0.1253], ["P", 0.375, 0.875, 0.1253], ["P", 0.625, 0.125, 0.1253], ["P", 0.875, 0.375, 0.1253], ["P", 0.625, 0.625, 0.1253], ["P", 0.875, 0.875, 0.1253], ["In", 0.994, 0.0029, 0.0816], ["In", 0.247, 0.2527, 0.0817], ["In", 0.0029, 0.4996, 0.0834], ["In", 0.256, 0.7474, 0.0839], ["In", 0.5074, 0.9912, 0.0819], ["In", 0.7515, 0.2442, 0.0805], ["In", 0.4994, 0.4986, 0.0849], ["In", 0.7484, 0.7557, 0.0816], ["P", 0.1216, 0.3789, 0.0396], ["P", 0.3823, 0.1242, 0.0439], ["P", 0.1266, 0.8716, 0.0447], ["P", 0.381, 0.6225, 0.0421], ["P", 0.6153, 0.3717, 0.0429], ["P", 0.864, 0.1104, 0.0351], ["P", 0.6167, 0.8586, 0.0341], ["P", 0.8903, 0.6397, 0.0425], ["In", 0.9886, 0.2523, 0.9981], ["In", 0.2396, 0.0064, 0.0055], ["In", 0.0371, 0.7384, 0.9966], ["In", 0.245, 0.5184, 0.9965], ["In", 0.4916, 0.2401, 0.9941], ["In", 0.7026, 0.0057, 0.9877], ["In", 0.5303, 0.6797, 0.9902], ["In", 0.7658, 0.498, 0.0128], ["Nb", 0.5847, 0.9414, 0.527], ["O", 0.7895, 0.1727, 0.8355], ["Sn", 0.6619, 0.8055, 0.8209], ["O", 0.955, 0.4348, 0.5257], ["O", 0.2848, 0.9321, 0.9554], ["Nb", 0.7612, 0.0936, 0.8759], ["O", 0.3413, 0.8949, 0.4311], ["O", 0.3632, 0.5067, 0.7944], ["O", 0.0072, 0.125, 0.7154], ["Sn", 0.4649, 0.4006, 0.766], ["O", 0.0451, 0.9608, 0.7844], ["Sn", 0.3192, 0.1999, 0.7092], ["Sn", 0.7097, 0.3138, 0.9503], ["O", 0.4453, 0.2562, 0.7381], ["Nb", 0.2438, 0.4704, 0.7072], ["O", 0.6532, 0.7394, 0.8729], ["O", 0.001, 0.6352, 0.6318], ["O", 0.1617, 0.7623, 0.649], ["O", 0.1809, 0.3268, 0.7233], ["O", 0.9054, 0.0958, 0.625], ["Sn", 0.1759, 0.6308, 0.6128], ["O", 0.8427, 0.2283, 0.6779], ["O", 0.0267, 0.7235, 0.7857], ["O", 0.959, 0.3712, 0.4411], ["O", 0.4055, 0.8758, 0.5391], ["O", 0.167, 0.3624, 0.8315], ["Nb", 0.9005, 0.0662, 0.6826], ["O", 0.5595, 0.1407, 0.4377], ["O", 0.35, 0.2788, 0.461], ["Nb", 0.8088, 0.625, 0.6191], ["Sn", 0.4389, 0.1521, 0.4789], ["Sn", 0.0582, 0.8358, 0.5455], ["O", 0.1856, 0.5237, 0.6597], ["O", 0.3405, 0.5901, 0.603], ["O", 0.8289, 0.6987, 0.9186], ["O", 0.3747, 0.1652, 0.9541], ["Sn", 0.1119, 0.1019, 0.49], ["O", 0.2707, 0.9881, 0.8171], ["O", 0.0273, 0.8903, 0.5985], ["O", 0.7979, 0.8614, 0.7943], ["Nb", 0.0169, 0.3592, 0.8117], ["O", 0.4037, 0.3222, 0.8861], ["Nb", 0.5012, 0.2236, 0.859], ["O", 0.6404, 0.6678, 0.7919], ["O", 0.9916, 0.2771, 0.7681], ["O", 0.4892, 0.5002, 0.4806], ["O", 0.6711, 0.5703, 0.9687], ["O", 0.2963, 0.3841, 0.9586], ["Sn", 0.3738, 0.4764, 0.5598], ["O", 0.4589, 0.6258, 0.5449], ["Nb", 0.4272, 0.4689, 0.9228], ["Sn", 0.0304, 0.1893, 0.8893], ["Sn", 0.5843, 0.6231, 0.5023], ["O", 0.0954, 0.4825, 0.5945], ["Sn", 0.0197, 0.4712, 0.6486], ["O", 0.174, 0.8254, 0.5034], ["O", 0.9715, 0.8358, 0.8653], ["O", 0.719, 0.0024, 0.5105], ["O", 0.0085, 0.9496, 0.6696], ["O", 0.9203, 0.06, 0.8922], ["O", 0.2116, 0.7381, 0.5694], ["O", 0.6263, 0.4284, 0.769], ["O", 0.0796, 0.1597, 0.8289], ["O", 0.5124, 0.39, 0.5665], ["O", 0.7265, 0.246, 0.5917], ["O", 0.5457, 0.9725, 0.9491], ["Sn", 0.0432, 0.066, 0.593], ["Nb", 0.7811, 0.371, 0.8646], ["Sn", 0.9028, 0.8534, 0.9155], ["O", 0.4054, 0.5762, 0.96], ["Sn", 0.2172, 0.2385, 0.9481], ["Sn", 0.872, 0.9661, 0.4884], ["O", 0.985, 0.466, 0.7056], ["O", 0.1501, 0.1536, 0.9916], ["O", 0.8418, 0.765, 0.6485], ["O", 0.1439, 0.6178, 0.4462], ["O", 0.7495, 0.5368, 0.8554], ["Nb", 0.0029, 0.6113, 0.7499], ["O", 0.336, 0.712, 0.4761], ["O", 0.2846, 0.0601, 0.4927], ["O", 0.6629, 0.6268, 0.6222], ["O", 0.4517, 0.9008, 0.8837], ["Sn", 0.0045, 0.2947, 0.712], ["O", 0.4627, 0.1613, 0.6043], ["O", 0.5297, 0.1475, 0.5263], ["Nb", 0.011, 0.7932, 0.6603], ["O", 0.5113, 0.8735, 0.8098], ["O", 0.9983, 0.7207, 0.7071], ["O", 0.3597, 0.0967, 0.6648], ["O", 0.5498, 0.5362, 0.8995], ["O", 0.4099, 0.8468, 0.6214], ["O", 0.9545, 0.3243, 0.8641], ["Sn", 0.8689, 0.2706, 0.6214], ["Sn", 0.5776, 0.2391, 0.5698], ["O", 0.1897, 0.1556, 0.8999], ["O", 0.5061, 0.1046, 0.8178], ["O", 0.7983, 0.9731, 0.7043], ["O", 0.8896, 0.6326, 0.4638], ["O", 0.1, 0.2695, 0.5072], ["O", 0.124, 0.6134, 0.9731], ["Sn", 0.7313, 0.5305, 0.7949], ["Sn", 0.8823, 0.5982, 0.5189], ["O", 0.5967, 0.7353, 0.9389], ["Sn", 0.1056, 0.3687, 0.553], ["Nb", 0.1529, 0.0699, 0.7935], ["O", 0.1944, 0.105, 0.609], ["O", 0.5801, 0.9767, 0.5785], ["O", 0.7607, 0.9415, 0.9308], ["Sn", 0.9516, 0.8484, 0.8113], ["O", 0.0426, 0.2758, 0.9399], ["Sn", 0.192, 0.6476, 0.4995], ["O", 0.7227, 0.5493, 0.5193], ["O", 0.9959, 0.2477, 0.5799], ["O", 0.033, 0.4977, 0.7904], ["Sn", 0.3291, 0.8888, 0.4881], ["Sn", 0.3196, 0.4238, 0.8401], ["O", 0.3919, 0.483, 0.7187], ["Nb", 0.4251, 0.9819, 0.8347], ["O", 0.167, 0.5716, 0.7368], ["O", 0.3183, 0.5179, 0.8859], ["O", 0.3066, 0.3175, 0.666], ["O", 0.2727, 0.3323, 0.5772], ["O", 0.8594, 0.4511, 0.6271], ["O", 0.393, 0.0986, 0.876], ["O", 0.6069, 0.1408, 0.8902], ["O", 0.0349, 0.9599, 0.4672], ["O", 0.7904, 0.2426, 0.9062], ["O", 0.9309, 0.1325, 0.4925], ["O", 0.8499, 0.5849, 0.7578], ["Sn", 0.3952, 0.0172, 0.9272], ["O", 0.8265, 0.9019, 0.439], ["O", 0.0816, 0.018, 0.5404], ["Sn", 0.3861, 0.7514, 0.5768], ["O", 0.623, 0.66, 0.4465], ["O", 0.7511, 0.2889, 0.4793], ["O", 0.0437, 0.6607, 0.5293], ["O", 0.7594, 0.4483, 0.9152], ["O", 0.6324, 0.3306, 0.8545], ["O", 0.0341, 0.3036, 0.6538], ["O", 0.4283, 0.3071, 0.8156], ["O", 0.8389, 0.4005, 0.8127], ["O", 0.1211, 0.14, 0.4344], ["O", 0.6535, 0.1733, 0.9773], ["Sn", 0.61, 0.8735, 0.9076], ["Nb", 0.6961, 0.6107, 0.9125], ["Sn", 0.9148, 0.3036, 0.4888], ["O", 0.5425, 0.3565, 0.9495], ["O", 0.2285, 0.1183, 0.7504], ["Sn", 0.4851, 0.9963, 0.6269], ["O", 0.8354, 0.3556, 0.9852], ["O", 0.231, 0.4992, 0.528], ["O", 0.9908, 0.8663, 0.9603], ["O", 0.8504, 0.6583, 0.571], ["Sn", 0.6866, 0.8429, 0.6873], ["O", 0.6076, 0.9746, 0.6615], ["Sn", 0.3064, 0.2185, 0.6214], ["O", 0.6125, 0.7897, 0.5186], ["O", 0.9022, 0.8459, 0.5253], ["O", 0.4884, 0.9749, 0.4807], ["O", 0.6897, 0.95, 0.8596]]}, "definitions": "The barrier for holes is the channel's valence edge less the insulator's, and that for electrons is the insulator's conduction edge less the channel's. By our own rule, the glass's valence edge passes over one filled level for every 20 anions, which in oxides usually puts it 0.2 to 0.7 eV under the highest, and with nitrogen can put it further. Its conduction edge passes over up to as many empty levels that are spread over fewer than ten atoms.", "run_times": ["r²SCAN and HSE06 on the channel's crystal in our DFT code (8 atoms): 28 s on 16 vCPUs (AMD EPYC).", "melt, quench and vibrations of the glass with PET-MAD, 6 runs (104 atoms): 2,108 to 2,240 s each on 4 vCPUs (AMD EPYC).", "r²SCAN relaxation of the glass in our DFT code, 6 runs (104 atoms): 143 to 1,644 s each on 16 vCPUs (AMD EPYC, Intel Xeon).", "levels of the glass in our DFT code, once with HSE06 and twice with dielectric-dependent PBE0, 6 runs (104 atoms): 312 to 938 s each on 16 vCPUs (AMD EPYC, Intel Xeon).", "melt and quench of the insulator on the channel with PET-MAD, 10 runs (248 atoms): 744 to 1,378 s each on 16 vCPUs (AMD EPYC, Intel Xeon).", "r²SCAN relaxation of the stack in our DFT code, 10 runs (248 atoms): 224 to 443 s each on 16 vCPUs (AMD EPYC, Intel Xeon)."]}